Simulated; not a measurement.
{"formula": "Y2Pd2In", "space_group": "P4/mbm", "property": "surface energy and work function", "of": {"face": "(1 0 0)", "termination": "half a plane of In, with Pd at 0.98 Å beneath it as cut"}, "method": {"name": "r²SCAN on a slab", "program": "dft", "known_error": "In our r²SCAN tests, work functions were 0.2 eV too low on average and up to 0.7 (37 faces of 16 crystals), and five elements' mean surface energies within 21% of measurement; compounds' are untested."}, "notes": ["The surface stress is rough: in our test on one face of a metal, it went from 0.8 to 1.9 N/m with the mesh and the thickness.", "The cut leaves half of one plane on each side, and a face that ends in a whole plane can have very different values.", "The cut breaks 14.0 Y–In (3.40 Å), 14.0 Y–Pd (3.00 Å), 7.0 Pd–In (3.04 Å) and 3.5 Pd–Pd (2.78 Å) bonds per nm², for the two new faces together.", "The slab is bare and stoichiometric. A learned potential (PET-OMat) chose its cut and starting positions, from which r²SCAN relaxed it. A reconstruction may have been missed, and no other thickness was tried."], "caution": "The crystal's structure or ground state is in some doubt; see the notes after the results.", "values": {"surface_energy_J_per_m2": 1.31, "work_function_eV": 3.9, "tensile_surface_stress_averaged_over_directions_N_per_m": 0.6, "outer_atoms_move_out_from_slab_middle_A": {"In": -0.28}}, "structure": {"cell": {"a": 7.709, "c": 3.701}, "sites": [["Y", "4g", 0.1746, 0.6746, 0], ["Pd", "4h", 0.3726, 0.8726, 0.5], ["In", "2b", 0, 0, 0.5]], "relaxed_in": "r²SCAN", "starting_structure": "a calculated one from the Materials Project", "slab": {"atoms": 40, "thickness_A": 15.4, "surface_cell": {"a": 3.7, "b": 15.42, "gamma": 90.0}}}, "ground_state": {"method": "r²SCAN", "program": "dft", "energy_above_hull_meV_per_atom": 0, "magnetic_order": "none"}, "notes_on_the_results": {"notes": ["Another cut of this face gives 1.32 J/m², as the mean of its two sides.", "The remaining notes are on the crystal's structure and ground state.", "Learned potentials relaxed some other structures of this formula and put them higher, and DFT didn't calculate them, so one may still be lower."]}, "run_times": {"this_property": ["The learned potential PET-OMat, first guess at the structure, which DFT may not use (10 atoms): 8 s on 4 vCPUs (AMD EPYC).", "The learned potential PET-OMat, screening and relaxations of candidate slabs, 3 runs (at most 112 atoms): from 36 s (1 face) to 4.3 min (10 faces) on 16 vCPUs (AMD EPYC), summing to 5.8 min.", "r²SCAN relaxation in a fixed cell, 6 runs (cell with vacuum): from 45 s (20 atoms, 50 k-points, 4 steps) to 3.6 min (60 atoms, 20 k-points, 5 steps) on 16 vCPUs, summing to 9.2 min.", "r²SCAN single point, 11 runs: from 16 s (10 atoms, 1,080 k-points) to 3.9 min (60 atoms, 45 k-points, cell with vacuum) on 16 vCPUs (AMD EPYC), summing to 11 min.", "Together these used 7.1 vCPU-hours.", "These runs were for 6 cuts of its faces together."]}}